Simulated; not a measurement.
{"case": "Al in place of Si at the interface of MoSi₂(110) on Si(111)", "method": "The results below are calculated by density functional theory, and not measured. Each follows the name of its functional. The learned potential PET-MAD relaxed 257 starting structures. From its lowest, undistorted sites and displacements of the best, r²SCAN in our DFT code (PAW, 500 eV, Gaussian smearing of 0.1 eV) relaxed 26 to 0.02 eV/Å on a shifted 3×3 k-mesh, and gave the listed sites' values on 6×6. The slab has a dipole correction. Its two ends are held, at the distance that PET-MAD's relaxation or else the clean cell gave, unless r²SCAN's stress across it was over 0.3 GPa and so reset that. HSE06, also in our DFT code, ran on the whole cell at r²SCAN's structures. Its value is its difference from r²SCAN on 4×4, added to r²SCAN's. Taking that on 3×3 instead moves the energies and shifts that are given by up to 0.02 eV. For 1 of HSE06's sites our DFT code warned that a state with a gap or unpaired electrons might lie lower, which wasn't pursued. Band edges are the bulk crystal's in the same functional, placed in the cell by the potential at its atoms. For the lower density, only each region's lowest site, and any undistorted rival of a distorted one, were relaxed again by r²SCAN in a wider cell, with spin where they had it and values on 3×3. The meshes leave a change of under about 0.03 eV between the densities unresolved. A site has spin only where a moment is given. Nothing has spin–orbit coupling.", "check_against_measurements": "This method failed its check against measurements: r²SCAN missed 14 segregation and partition energies at silicides and germanides by 0.46 eV (root mean square), against 0.28 eV for guessing zero, though nearly all of those rest on one study each and about half weren't at equilibrium. Its shifts at the lowest site missed 22 measured changes in the effective barrier, mostly at unknown densities of dopant, by 0.26 eV, against 0.29 eV for guessing no change, and had the right sign for only 11 of the 15 that were 0.1 eV or more. No measurement tested the segregation energy from the semiconductor's interior, which site is lowest, the barriers themselves, or any value in HSE06 or at the lower density.", "numerical_checks": "In 24 cases at contacts, r²SCAN single points in VASP came within 0.08 eV of our DFT code's for one segregation energy each and any shift, and a finer k-mesh moved those by up to 0.04 eV. A longer search found no lower site for that energy but for a form of Se in Si that only a dense sheet can take. A slab thinner by a fifth moved four dopants' energies at one contact by up to 0.07 eV from the semiconductor's interior and 0.13 eV from the metal's.", "limits": "This is one ordered interface at 0 K, with one dopant atom in each cell. It has no steps, dislocations, vacancies, clusters or second phases, which can dominate a real sample, and nothing tests whether so much of the dopant would dissolve.", "interface": "Calculated figures here are r²SCAN's, unless another method is named. MoSi₂ (C11b, space group I4/mmm, with a = 3.20 and c = 7.82 Å before straining) is laid with its (110) face on Si(111), and its [0 0 1] direction along the semiconductor's [1 −1 0]. The semiconductor has r²SCAN's own lattice, and the contact is strained to fit it, by −1.5% along that direction and −1.8% across it. That leaves it under a mean compression of 7.0 GPa, which a relaxed film lacks. That stress raises a dopant's energy inside the contact by about 0.22 eV for each 5 Å³ that it adds, and does the opposite for one that shrinks the crystal. This orientation was picked because it fits a small cell, and needn't be the one in which a real film grows. The Si ends in a plane of 4 Si. The next plane has 4 Si, and the one over it 6 Si and 3 Mo. At the interface, 4 Si lie off the contact's own sites, and are counted with it. The bonds from the semiconductor to the contact, up to 1.2 times the sum of the covalent radii, are 4 Si–Si of 2.34 to 2.37 Å. The slab has 29 Å of the semiconductor under 16 Å of the contact. The contact's far face is held on the strained crystal's sites, and is bare. Hydrogen closes every bond of the semiconductor's far face. The learned potential PET-MAD searched over where each crystal ends and how the two lie, with single atoms of Mo and Si added or removed, and r²SCAN relaxed 8 of its lowest structures. The lowest of those was taken. Short anneals with that potential then found no lower arrangement of the same atoms, and in r²SCAN another is only 0.05 eV higher. The search may have missed a lower structure, and kept only abrupt ones, so any mixing or further reaction of the two crystals is left out. The structure wasn't compared with a measured one.", "definitions": "The segregation energy is that of the cell with Al on the lowest site found at the interface, less that with it on the lowest found in one side's interior, both in place of Si. It is negative where the dopant prefers the interface, which reaches from about 4.5 Å under the boundary to 4.2 Å over it. The boundary is the height at which Si, below, meets MoSi₂. The energies in sites count from that lowest site at the interface. Every cell is neutral and has one dopant, so in an interior too the dopants form a sheet. Its carriers can pass to the other side, 1 to 2 nm away, so that reference isn't a bulk crystal's at a set Fermi level. The shift is the doped cell's barrier for electrons less the clean cell's, from the electrostatic potential at the deep atoms of each side, so that it includes any band bending in the first 1 to 2 nm. The barrier for holes changes by as much the other way. A barrier lies between the Fermi level and a band edge of bulk Si, and is negative where the Fermi level is in that band. Al was also tried in place of Mo or as an interstitial, with DFT only where the potential put that near the lowest. Sites that replace different atoms are compared at the chemical potentials that the crystals Si and MoSi₂ set.", "warnings": ["Some of these results are doubtful; see the notes after them."], "dopant_density_in_1e14_per_cm2": 1.95, "segregation_energy_eV": {"from the interior of Si": {"r2SCAN": -1.09, "HSE06": -1.29}, "from the interior of MoSi₂": {"r2SCAN": -0.17, "HSE06": -0.25}}, "electron_barrier_shift_eV": {"r2SCAN": 0.16, "HSE06": 0.24}, "lowest_site_at_the_interface": {"relaxed_in": "r2SCAN", "place": "the first atomic layer of MoSi₂", "sort": "in place of Si", "height_over_the_boundary_A": 1.0, "neighbours": "1 Si at 2.42 Å and 1 Mo at 2.52 Å", "replaces_atom": 78, "moved_off_that_site_A": 1.2}, "partition_energy_eV": {"inside MoSi₂ less inside Si": {"r2SCAN": -0.92, "HSE06": -1.05}}, "barriers_eV": {"r2SCAN": {"clean": {"for electrons": 0.31, "for holes": 0.47}, "doped": {"for electrons": 0.47, "for holes": 0.31}}, "HSE06": {"clean": {"for electrons": 0.44, "for holes": 0.71}, "doped": {"for electrons": 0.68, "for holes": 0.47}}}, "at_a_lower_density_in_r2SCAN": {"dopant_density_in_1e14_per_cm2": 0.49, "segregation_energy_eV": {"from the interior of Si": -1.03, "from the interior of MoSi₂": -0.15}, "electron_barrier_shift_eV": 0.04, "neighbours_at_the_interface": "3 Si at 2.42 to 2.63 Å and 1 Mo at 2.56 Å"}, "sites": [{"relaxed_in": "r2SCAN", "place": "the interior of Si", "sort": "in place of Si", "height_over_the_boundary_A": -14.5, "neighbours": "4 Si at 2.41 to 2.43 Å", "replaces_atom": 36, "counts_as_the_interface": false, "energy_eV": {"r2SCAN": 1.09, "HSE06": 1.29}, "raises_the_upper_ends_levels_against_the_lowers_by_eV": {"r2SCAN": -0.55}}, {"relaxed_in": "r2SCAN", "place": "the sixth atomic layer of Si", "sort": "in place of Si", "height_over_the_boundary_A": -8.2, "neighbours": "4 Si at 2.40 to 2.43 Å", "replaces_atom": 49, "counts_as_the_interface": false, "energy_eV": {"r2SCAN": 1.02}, "raises_the_upper_ends_levels_against_the_lowers_by_eV": {"r2SCAN": -0.48}}, {"relaxed_in": "r2SCAN", "place": "the third atomic layer of Si", "sort": "in place of Si", "height_over_the_boundary_A": -4.2, "neighbours": "4 Si at 2.39 to 2.46 Å", "replaces_atom": 75, "counts_as_the_interface": true, "energy_eV": {"r2SCAN": 0.84, "HSE06": 0.99}, "electron_barrier_shift_eV": {"r2SCAN": 0.4, "HSE06": 0.62}}, {"relaxed_in": "r2SCAN", "place": "the first atomic layer of Si", "sort": "in place of Si", "height_over_the_boundary_A": -1.1, "neighbours": "4 Si at 2.39 to 2.42 Å", "replaces_atom": 72, "counts_as_the_interface": true, "energy_eV": {"r2SCAN": 0.69}, "electron_barrier_shift_eV": {"r2SCAN": 0.36}}, {"relaxed_in": "r2SCAN", "place": "the first atomic layer of MoSi₂", "sort": "in place of Si", "height_over_the_boundary_A": 1.0, "neighbours": "1 Si at 2.42 Å and 1 Mo at 2.52 Å", "replaces_atom": 78, "moved_off_that_site_A": 1.2, "counts_as_the_interface": true, "energy_eV": {"r2SCAN": 0.0, "HSE06": 0.0}, "electron_barrier_shift_eV": {"r2SCAN": 0.16, "HSE06": 0.24}}, {"relaxed_in": "r2SCAN", "place": "the first atomic layer of MoSi₂", "sort": "in place of Si", "height_over_the_boundary_A": 1.0, "neighbours": "2 Si at 2.43 to 2.64 Å and 1 Mo at 2.55 Å", "replaces_atom": 78, "counts_as_the_interface": true, "energy_eV": {"r2SCAN": 0.04, "HSE06": 0.09}, "electron_barrier_shift_eV": {"r2SCAN": 0.17, "HSE06": 0.27}}, {"relaxed_in": "r2SCAN", "place": "the first atomic layer of MoSi₂", "sort": "in place of Si", "height_over_the_boundary_A": 1.1, "neighbours": "5 Si at 2.41 to 2.78 Å and 2 Mo at 2.89 to 3.02 Å", "replaces_atom": 83, "largest_move_of_another_atom_A": 0.8, "counts_as_the_interface": true, "energy_eV": {"r2SCAN": 0.04}, "electron_barrier_shift_eV": {"r2SCAN": 0.21}}, {"relaxed_in": "r2SCAN", "place": "the second atomic layer of MoSi₂", "sort": "in place of Si", "height_over_the_boundary_A": 2.8, "neighbours": "5 Si at 2.45 to 2.75 Å and 4 Mo at 2.62 to 2.86 Å", "replaces_atom": 108, "counts_as_the_interface": true, "energy_eV": {"r2SCAN": 0.15}, "electron_barrier_shift_eV": {"r2SCAN": 0.03}}, {"relaxed_in": "r2SCAN", "place": "the interior of MoSi₂", "sort": "in place of Si", "height_over_the_boundary_A": 7.6, "neighbours": "5 Si at 2.53 to 2.62 Å and 5 Mo at 2.60 to 2.70 Å", "replaces_atom": 96, "counts_as_the_interface": false, "energy_eV": {"r2SCAN": 0.17, "HSE06": 0.25}, "raises_the_upper_ends_levels_against_the_lowers_by_eV": {"r2SCAN": -0.11}}, {"relaxed_in": "r2SCAN", "place": "the interior of MoSi₂", "sort": "in place of Si", "height_over_the_boundary_A": 9.9, "neighbours": "5 Si at 2.54 to 2.62 Å and 5 Mo at 2.60 to 2.66 Å", "replaces_atom": 129, "counts_as_the_interface": false, "energy_eV": {"r2SCAN": 0.19}}], "change_in_an_electrons_potential_energy": {"about": "In r²SCAN, with the dopant on that lowest site: the median over the other atoms in slices of 4 Å, against the deep atoms of Si.", "height_over_the_boundary_A": [-30, -27, -23, -18, -14, -10, -6, -2, 3, 6, 10, 13, 17], "eV": [0.0, 0.0, 0.0, 0.0, 0.0, 0.0, 0.0, -0.04, 0.01, -0.04, -0.08, -0.16, -0.24]}, "structures": {"about": "Cartesian positions in Å, both relaxed in r²SCAN. The doped one has the lowest site at the interface, and began from PET-MAD's relaxed structure. Atoms count from 1.", "cell": [[7.6993, 0.0, 0.0], [-3.8496, 6.6678, 0.0], [0.0, 0.0, 61.3805]], "boundary_z": 38.17, "held_atoms": [1, 2, 8, 9, 15, 16, 22, 23, 29, 30, 31, 32, 122, 123, 124, 125, 126, 127, 134, 135, 136, 137, 138, 139, 146, 147, 148, 149, 150, 151], "clean": ["Si -1.913 3.330 7.995", "Si 0.012 4.442 8.755", "Si 0.013 4.442 11.109", "Si 1.937 5.554 11.895", "Si 1.938 5.554 14.252", "Si -3.837 6.665 15.038", "Si -3.837 6.665 17.395", "Si -3.837 6.664 7.995", "Si 1.937 1.108 8.755", "Si 1.938 1.108 11.109", "Si 3.862 2.220 11.895", "Si 3.862 2.220 14.252", "Si -1.913 3.331 15.038", "Si -1.912 3.331 17.395", "Si 1.937 3.331 7.995", "Si 3.862 4.442 8.755", "Si 3.862 4.442 11.109", "Si -1.912 5.553 11.896", "Si -1.912 5.554 14.252", "Si 0.012 6.665 15.037", "Si 0.013 6.665 17.394", "Si 0.012 6.664 7.995", "Si 5.787 1.108 8.755", "Si 5.787 1.108 11.109", "Si 0.012 2.220 11.896", "Si 0.013 2.220 14.252", "Si 1.937 3.331 15.037", "Si 1.938 3.332 17.394", "H -1.912 3.331 6.500", "H -3.838 6.665 6.500", "H 1.937 3.331 6.500", "H 0.012 6.664 6.500", "Si 1.937 1.109 18.180", "Si 1.937 1.109 20.537", "Si 3.861 2.221 21.324", "Si 3.861 2.221 23.682", "Si -1.913 3.333 24.465", "Si -1.913 3.332 26.822", "Si 0.010 4.443 27.612", "Si 0.007 4.442 29.970", "Si 1.933 5.554 30.750", "Si 0.013 4.443 18.180", "Si 0.013 4.444 20.537", "Si 1.937 5.555 21.326", "Si 1.937 5.555 23.684", "Si -3.836 6.668 24.465", "Si -3.834 6.669 26.821", "Si 1.937 1.111 27.620", "Si 1.939 1.112 29.983", "Si 3.874 2.230 30.744", "Si 5.786 1.109 18.181", "Si 5.787 1.109 20.539", "Si 0.012 2.221 21.322", "Si 0.012 2.222 23.679", "Si 1.936 3.332 24.469", "Si 1.935 3.332 26.827", "Si 3.861 4.447 27.604", "Si 3.860 4.449 29.958", "Si -1.918 5.552 30.759", "Si 3.862 4.443 18.181", "Si 3.862 4.443 20.538", "Si -1.912 5.555 21.322", "Si -1.912 5.555 23.679", "Si 0.010 6.666 24.469", "Si 0.010 6.666 26.826", "Si 5.788 1.109 27.604", "Si 5.788 1.107 29.958", "Si 0.004 2.220 30.759", "Si 1.926 5.549 33.108", "Si 3.847 6.659 33.900", "Si 3.828 6.648 36.260", "Si 1.901 1.090 37.035", "Si 1.814 1.041 39.370", "Si 3.888 2.237 33.097", "Si -1.900 3.342 33.954", "Si -1.870 3.360 36.341", "Si 0.089 4.489 37.022", "Si 0.839 4.923 39.224", "Si -1.922 5.551 33.118", "Si 3.850 0.017 33.863", "Si 3.852 0.022 36.209", "Si 5.766 1.119 37.038", "Si 5.551 0.653 39.332", "Si 0.002 2.217 33.118", "Si 1.945 3.314 33.862", "Si 1.949 3.313 36.208", "Si 3.854 4.425 37.037", "Si 3.348 4.470 39.333", "Mo 3.651 2.101 41.125", "Si 0.976 6.480 41.372", "Si 2.255 4.263 41.372", "Mo 5.531 3.187 43.516", "Si 6.825 0.958 43.441", "Si 4.248 5.422 43.442", "Mo -0.229 4.306 45.781", "Si 1.061 2.067 45.776", "Si -1.523 6.543 45.776", "Mo -0.219 4.312 41.411", "Si 0.972 2.150 41.175", "Si -1.497 6.425 41.176", "Mo 1.708 5.424 43.544", "Si 3.007 3.172 43.493", "Si 4.256 1.008 43.493", "Mo 3.632 6.535 45.767", "Si 4.909 4.299 45.766", "Si 6.182 2.091 45.766", "Mo 3.594 6.514 41.117", "Si 4.988 4.286 41.163", "Si 6.212 2.166 41.162", "Mo 1.692 0.970 43.429", "Si -0.880 5.413 43.540", "Si 0.402 3.188 43.540", "Mo 3.610 2.077 45.772", "Si 1.062 6.522 45.786", "Si 2.334 4.316 45.786", "Mo 1.698 5.418 48.053", "Si 2.986 3.185 48.056", "Si 4.257 0.983 48.056", "Mo 3.622 6.529 50.330", "Si 4.912 4.296 50.329", "Si 6.182 2.094 50.328", "Mo 1.698 0.973 52.604", "Si -0.863 5.409 52.604", "Si 0.409 3.205 52.604", "Mo 3.623 2.084 54.880", "Si 1.062 6.520 54.880", "Si 2.334 4.316 54.880", "Mo 1.697 0.973 48.056", "Si -0.865 5.408 48.056", "Si 0.407 3.204 48.056", "Mo 3.623 2.084 50.331", "Si 1.063 6.519 50.331", "Si 2.333 4.317 50.331", "Mo 5.548 3.196 52.604", "Si 6.837 0.963 52.604", "Si 4.259 5.428 52.604", "Mo -0.227 4.307 54.880", "Si 1.062 2.075 54.880", "Si -1.516 6.539 54.880", "Mo 5.544 3.194 48.049", "Si 6.837 0.962 48.048", "Si 4.257 5.429 48.048", "Mo -0.227 4.307 50.329", "Si 1.062 2.073 50.331", "Si -1.517 6.540 50.331", "Mo 1.698 5.418 52.604", "Si 2.987 3.186 52.604", "Si 4.259 0.983 52.604", "Mo 3.623 6.529 54.880", "Si 4.912 4.297 54.880", "Si 6.184 2.094 54.880"], "doped": ["Si -1.913 3.330 7.934", "Si 0.012 4.442 8.693", "Si -0.007 4.450 11.049", "Si 1.915 5.563 11.838", "Si 1.898 5.570 14.196", "Si -3.879 6.682 14.984", "Si -3.895 6.689 17.343", "Si -3.837 6.664 7.934", "Si 1.937 1.108 8.693", "Si 1.917 1.116 11.049", "Si 3.839 2.229 11.837", "Si 3.823 2.236 14.195", "Si -1.954 3.349 14.984", "Si -1.971 3.355 17.343", "Si 1.937 3.331 7.934", "Si 3.862 4.442 8.693", "Si 3.842 4.450 11.049", "Si -1.935 5.563 11.838", "Si -1.952 5.570 14.196", "Si -0.029 6.683 14.983", "Si -0.046 6.690 17.341", "Si 0.012 6.664 7.934", "Si 5.787 1.108 8.693", "Si 5.767 1.117 11.049", "Si -0.010 2.229 11.838", "Si -0.027 2.236 14.196", "Si 1.896 3.349 14.984", "Si 1.879 3.355 17.342", "H -1.912 3.331 6.439", "H -3.838 6.665 6.439", "H 1.937 3.331 6.439", "H 0.012 6.664 6.439", "Si 1.877 1.134 18.130", "Si 1.861 1.141 20.489", "Si 3.782 2.253 21.280", "Si 3.766 2.260 23.640", "Si -2.009 3.373 24.423", "Si -2.024 3.379 26.782", "Si -0.105 4.489 27.581", "Si -0.120 4.493 29.945", "Si 1.808 5.608 30.718", "Si -0.049 4.468 18.129", "Si -0.065 4.476 20.487", "Si 1.857 5.587 21.277", "Si 1.840 5.594 23.636", "Si -3.935 6.709 24.417", "Si -3.951 6.717 26.772", "Si 1.818 1.157 27.572", "Si 1.803 1.162 29.933", "Si 3.729 2.290 30.687", "Si 5.726 1.134 18.130", "Si 5.709 1.141 20.489", "Si -0.067 2.255 21.273", "Si -0.083 2.262 23.631", "Si 1.837 3.372 24.424", "Si 1.821 3.379 26.784", "Si 3.746 4.497 27.555", "Si 3.730 4.507 29.907", "Si -2.053 5.607 30.723", "Si 3.801 4.468 18.131", "Si 3.785 4.474 20.491", "Si -1.991 5.587 21.277", "Si -2.007 5.594 23.635", "Si -0.086 6.705 24.428", "Si -0.102 6.711 26.790", "Si 5.673 1.157 27.570", "Si 5.658 1.163 29.929", "Si -0.123 2.269 30.737", "Si 1.788 5.609 33.078", "Si 3.705 6.709 33.903", "Si 3.693 6.696 36.282", "Si 1.770 1.163 37.020", "Si 1.912 0.842 39.343", "Si 3.712 2.309 33.033", "Si -2.071 3.385 33.880", "Si -2.066 3.391 36.252", "Si -0.144 4.564 36.917", "Al -0.288 5.339 39.202", "Si -2.067 5.610 33.085", "Si 3.710 0.096 33.791", "Si 3.690 0.096 36.123", "Si 5.607 1.155 37.024", "Si 5.454 0.907 39.378", "Si -0.140 2.268 33.104", "Si 1.788 3.386 33.871", "Si 1.767 3.390 36.238", "Si 3.694 4.462 37.058", "Si 3.647 4.368 39.418", "Mo 3.620 2.080 41.154", "Si 1.022 6.441 41.288", "Si 2.205 4.257 41.161", "Mo 5.547 3.183 43.536", "Si 6.844 0.954 43.422", "Si 4.262 5.425 43.431", "Mo -0.211 4.304 45.806", "Si 1.080 2.067 45.784", "Si -1.506 6.542 45.781", "Mo -0.211 4.302 41.494", "Si 1.042 2.119 41.189", "Si -1.462 6.452 41.346", "Mo 1.736 5.423 43.538", "Si 3.019 3.192 43.422", "Si 4.281 1.003 43.467", "Mo 3.645 6.530 45.795", "Si 4.920 4.295 45.758", "Si 6.196 2.085 45.760", "Mo 3.662 6.554 41.134", "Si 5.067 4.308 41.184", "Si 6.293 2.172 41.155", "Mo 1.713 0.977 43.504", "Si -0.849 5.409 43.584", "Si 0.437 3.177 43.569", "Mo 3.630 2.076 45.797", "Si 1.081 6.521 45.765", "Si 2.355 4.312 45.766", "Mo 1.708 5.416 48.066", "Si 2.998 3.185 48.047", "Si 4.269 0.981 48.043", "Mo 3.627 6.528 50.338", "Si 4.916 4.297 50.323", "Si 6.189 2.091 50.323", "Mo 1.698 0.973 52.604", "Si -0.863 5.409 52.604", "Si 0.409 3.205 52.604", "Mo 3.623 2.084 54.881", "Si 1.062 6.520 54.881", "Si 2.334 4.316 54.881", "Mo 1.708 0.971 48.073", "Si -0.854 5.409 48.056", "Si 0.420 3.200 48.057", "Mo 3.628 2.083 50.338", "Si 1.067 6.521 50.324", "Si 2.340 4.314 50.325", "Mo 5.548 3.196 52.604", "Si 6.837 0.963 52.604", "Si 4.259 5.428 52.604", "Mo -0.227 4.307 54.881", "Si 1.062 2.075 54.881", "Si -1.516 6.539 54.881", "Mo 5.558 3.194 48.065", "Si 6.846 0.961 48.043", "Si 4.268 5.425 48.042", "Mo -0.222 4.306 50.338", "Si 1.067 2.075 50.328", "Si -1.510 6.537 50.327", "Mo 1.698 5.418 52.604", "Si 2.987 3.186 52.604", "Si 4.259 0.983 52.604", "Mo 3.623 6.529 54.881", "Si 4.912 4.297 54.881", "Si 6.184 2.094 54.881"]}, "notes_on_the_results": {"warnings": ["In r²SCAN the fit leaves MoSi₂ under a mean pressure of 7.0 GPa, which can move a misfitting dopant's energy there by tenths of an eV from a relaxed film's.", "At the interface, the lowest site is a distorted one only at the higher density, and the lower density's values take an undistorted one."]}, "run_times": ["r²SCAN relaxation in our DFT code, 31 runs (151 to 152 atoms): 131 to 336 s each on 16 vCPUs (AMD EPYC).", "search of the dopant's sites with the learned potential PET-MAD (151 atoms): 675 s on 16 vCPUs (AMD EPYC).", "r²SCAN single point in our DFT code, 27 runs (2 to 151 atoms): 3 to 720 s each on 16 vCPUs (AMD EPYC).", "HSE06 single point in our DFT code, 12 runs (151 atoms): 213 to 497 s each on 32 vCPUs (AMD EPYC).", "r²SCAN relaxation in our DFT code, 5 runs (604 atoms): 945 to 1,381 s each on 60 vCPUs (Intel Xeon).", "r²SCAN single point in our DFT code, 5 runs (604 atoms): 252 to 992 s each on 60 vCPUs (AMD EPYC, Intel Xeon).", "r²SCAN band edges of a bulk crystal in our DFT code, 2 runs (2 atoms): 5 s each on 16 vCPUs (AMD EPYC).", "HSE06 band edges of a bulk crystal in our DFT code (2 atoms): 7 s on 16 vCPUs (AMD EPYC)."]}